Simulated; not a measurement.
{"formula": "Cs2Ni(NO3)4", "space_group": "P-1", "property": "electronic permittivity and Born charges", "method": {"name": "HSE06 perturbation theory, with the ions held, on the structure from r²SCAN+U (U = 2.4 eV on Ni), in its magnetic order", "program": "dft", "known_error": "In our tests of HSE06 on 15 magnetic insulators, beside four in which it gave no value or didn't finish, the electronic permittivity was typically 6% from the measured one, and no crystal's mean error was much over 10%, except in two compounds of Eu, whose values were 20 and 51% too high."}, "notes": ["The indices and the reflectance, at normal incidence, hold well below the gap and above the vibrations, and the polarisability is by Clausius and Mossotti's relation. A single permittivity is a mean over directions, and the single index and the reflectance follow from the mean electronic permittivity. The principal indices are listed lowest first, and the birefringence is their spread.", "Tensors have x along a and y in the plane of a and b, and a Born tensor is that of the atom at its site's listed position, with a row for each direction of the field. An element's sites are numbered in the structure's order.", "The structure's stability wasn't tested in HSE06.", "The remaining notes are on the crystal's structure and ground state.", "In our tests on oxides of divalent Mn or Ni, the gap in r²SCAN with a U was mostly too narrow, by up to 1.8 eV.", "r²SCAN+U can choose the wrong magnetic order, or give one to a crystal that really has none."], "caution": "The crystal's structure or ground state is in some doubt; see the notes after the results.", "structure": {"cell": {"a": 6.262, "b": 7.762, "c": 13.317, "alpha": 88.46, "beta": 78.64, "gamma": 72.3}, "sites": [["Cs", "2i", 0.159, 0.2208, 0.0966], ["Cs", "2i", 0.3502, 0.2973, 0.4208], ["Ni", "2i", 0.4392, 0.7645, 0.2356], ["N", "2i", 0.0053, 0.8731, 0.3766], ["N", "2i", 0.242, 0.4661, 0.7052], ["N", "2i", 0.3068, 0.6525, 0.0935], ["N", "2i", 0.3157, 0.9609, 0.8102], ["O", "2i", 0.0708, 0.7129, 0.4007], ["O", "2i", 0.0946, 0.5854, 0.6749], ["O", "2i", 0.129, 0.9302, 0.3024], ["O", "2i", 0.1755, 0.0188, 0.5785], ["O", "2i", 0.1809, 0.0669, 0.878], ["O", "2i", 0.2295, 0.4242, 0.7982], ["O", "2i", 0.2452, 0.5998, 0.0221], ["O", "2i", 0.3088, 0.8061, 0.7962], ["O", "2i", 0.3052, 0.5753, 0.1784], ["O", "2i", 0.3803, 0.7904, 0.0871], ["O", "2i", 0.4256, 0.3752, 0.6442], ["O", "2i", 0.476, 0.0086, 0.7505]], "relaxed_in": "r²SCAN+U (U = 2.4 eV on Ni)", "starting_structure": "a calculated one from the Materials Project"}, "values": {"electronic_permittivity": 2.3, "refractive_index": 1.52, "principal_refractive_indices": [1.484, 1.53, 1.54], "birefringence": 0.056, "reflectance_below_the_gap": 0.042, "electronic_polarisability_Å3_per_formula_unit": 21.9, "electronic_permittivity_tensor": [[2.26, -0.01, -0.08], [-0.01, 2.34, 0], [-0.08, 0, 2.31]], "born_charges_e": [{"site": "Cs1", "mean": 1.37, "tensor": [[1.39, 0.05, -0.19], [0.12, 1.4, 0.02], [-0.03, 0.01, 1.31]]}, {"site": "Cs2", "mean": 1.4, "tensor": [[1.28, -0.04, -0.02], [-0.11, 1.37, 0.04], [-0.12, 0, 1.54]]}, {"site": "Ni", "mean": 1.89, "tensor": [[2.23, -0.11, 0.33], [-0.12, 1.82, 0.08], [0.23, 0.11, 1.61]]}, {"site": "N1", "mean": 1.96, "tensor": [[1.56, -0.27, -1.4], [-0.46, 2.34, -0.14], [-1.34, -0.39, 1.97]]}, {"site": "N2", "mean": 1.85, "tensor": [[1.46, -1.29, -0.03], [-1.22, 1.82, -0.32], [-0.2, -0.31, 2.27]]}, {"site": "N3", "mean": 1.9, "tensor": [[1.48, 1.1, 0.73], [1.01, 1.73, -0.24], [0.78, -0.1, 2.49]]}, {"site": "N4", "mean": 1.92, "tensor": [[1.79, 0.57, -1.25], [0.84, 2.41, 0.29], [-1.0, 0.49, 1.58]]}, {"site": "O1", "mean": -1.0, "tensor": [[-0.61, 0.07, 0.23], [0.14, -1.62, 0.34], [0.25, 0.38, -0.76]]}, {"site": "O2", "mean": -1.0, "tensor": [[-1.01, 0.8, -0.28], [0.74, -1.25, 0.3], [-0.23, 0.3, -0.74]]}, {"site": "O3", "mean": -1.1, "tensor": [[-1.18, -0.11, 0.85], [-0.04, -0.7, 0.17], [0.89, 0.27, -1.42]]}, {"site": "O4", "mean": -1.07, "tensor": [[-1.08, 0.56, 0.63], [0.57, -1.12, -0.38], [0.62, -0.33, -0.99]]}, {"site": "O5", "mean": -0.96, "tensor": [[-0.73, 0.16, 0.51], [0.07, -1.0, -0.53], [0.36, -0.48, -1.14]]}, {"site": "O6", "mean": -0.96, "tensor": [[-0.65, 0.42, -0.11], [0.37, -0.82, 0.28], [-0.07, 0.27, -1.41]]}, {"site": "O7", "mean": -1.01, "tensor": [[-0.96, -0.4, -0.68], [-0.35, -0.69, -0.24], [-0.71, -0.31, -1.36]]}, {"site": "O8", "mean": -1.03, "tensor": [[-0.84, -0.5, 0.21], [-0.57, -1.66, -0.16], [0.17, -0.2, -0.61]]}, {"site": "O9", "mean": -0.96, "tensor": [[-0.63, -0.31, -0.23], [-0.21, -0.82, 0.35], [-0.29, 0.28, -1.44]]}, {"site": "O10", "mean": -1.04, "tensor": [[-1.01, -0.68, -0.13], [-0.65, -1.26, 0.06], [-0.17, -0.01, -0.85]]}, {"site": "O11", "mean": -1.01, "tensor": [[-1.0, 0.49, 0.22], [0.54, -0.91, -0.18], [0.27, -0.14, -1.13]]}, {"site": "O12", "mean": -1.14, "tensor": [[-1.47, -0.51, 0.62], [-0.65, -1.03, 0.26], [0.59, 0.16, -0.92]]}]}, "ground_state": {"method": "r²SCAN+U", "program": "dft", "energy_above_hull_meV_per_atom": 0, "magnetic_order": "ferromagnetic", "kind_of_order_is_decided_in_this_method": false}, "notes_on_the_results": {"notes": ["The remaining notes are on the crystal's structure and ground state.", "The magnetic order is undecided, since the lowest states are too close to rank with confidence."]}, "run_times": {"this_property": ["HSE06 single point (38 atoms, 6 k-points, spin-polarised): 43 s on 16 vCPUs (Intel Xeon).", "HSE06 DFPT permittivity and Born charges with their ground state (38 atoms, 6 k-points, further k-points of its own for the field's response, spin-polarised): 7.9 min on 32 vCPUs (Intel Xeon).", "Together these used 4.4 vCPU-hours."]}}